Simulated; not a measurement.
{"formula": "CaRuN3", "space_group": "P2/m", "property": "optical response and colour of a metal", "method": {"name": "r²SCAN", "program": "dft", "known_error": "In our tests on 21 metals, its reflectance near 633 nm missed the measured one by 4 percentage points in the median, but by 19 to 28 in copper, TiN and AuAl₂, and in an earlier test by 38 in VN."}, "notes": ["The spectrum is that of independent particles, without local fields or spin–orbit coupling. The free electrons' damping isn't calculated, but taken as 0.1 eV. The transitions between bands are smeared by 0.1 eV, and their lifetimes, which would smooth peaks and dips, are left out.", "A reflectance is a flat surface's at normal incidence, and the colour is that of its mirror reflection in daylight. They and ε are means over polarisations. The film is free-standing and has that mean ε, and the sunlight is AM1.5G. The sphere is far smaller than the wavelength, and a value for a range is a mean over photon energy.", "The lowest plasmon is taken as the first energy at which ε₁ rises through zero with an ε₂ under 2, or under 5 if that zero is sharp. The strongest peak of energy loss can lie far higher. Over 8 eV ε₁ often grazes zero, so the plasmon can be many eV wide, and another zero could have counted. Its energy hasn't been tested against measurement."], "values": {"unscreened_plasma_energy_of_free_electrons_eV": 2.64, "least_unscreened_plasma_energy_over_polarisations_eV": 1.98, "polarisation_of_plasmon_and_onset": "in the direction in which the crystal conducts best", "lowest_plasmon_eV": 8.42, "interband_onset_eV": null, "reflectance_percent": {"450 nm": 51, "550 nm": 55, "633 nm": 58, "650 nm": 57}, "permittivity_at_633_nm": {"ε1": -3.4, "ε2": 19}, "interband_ε2": {"0.5 eV": 58, "0.75 eV": 42, "1 eV": 31, "1.25 eV": 23, "1.5 eV": 22, "2 eV": 18, "3 eV": 7.7, "5 eV": 4.5}, "plasmonic_quality_−ε1/ε2_at_633_nm": 0.18, "colour_CIELAB": {"L*": 79, "a*": 1, "b*": 4, "C*": 5}, "sunlight_absorbed_by_an_opaque_piece_percent": 44, "daylight_through_a_10_nm_film_percent": 27, "width_of_hyperbolic_range_eV": 0.0, "absorption_of_a_small_sphere_in_water_um2_per_um3": {"400 to 700 nm": 24, "700 to 1350 nm": 7.4}, "mean_interband_ε2_from_800_to_2500_nm": 34}, "structure": {"cell": {"a": 5.562, "b": 3.322, "c": 7.259, "beta": 108.75}, "sites": [["Ca", "2m", 0.1835, 0, 0.8144], ["Ru", "2n", 0.3202, 0.5, 0.1925], ["N", "1b", 0, 0.5, 0], ["N", "1e", 0.5, 0.5, 0], ["N", "2n", 0.2438, 0.5, 0.4215], ["N", "2n", 0.295, 0.5, 0.5953]], "relaxed_in": "r²SCAN", "starting_structure": "a calculated one from the Alexandria database"}, "ground_state": {"method": "r²SCAN", "program": "dft", "energy_above_hull_meV_per_atom": 58, "magnetic_order": "none"}, "notes_on_the_results": {"notes": ["The free electrons' plasma energy is 2.64 eV (3.4 nearly perpendicular to the ab plane, 2.4 along b and 2.0 at 7° from a). The plasmon is given for light polarised in the direction in which the crystal conducts best. That polarisation's ε₁ first rises through zero at 0.39 eV, but with an ε₂ of 112 that is too damped to count as a plasmon. The lowest zero that is sharp, or has little loss, is the plasmon at 8.42 eV.", "Up to 8 eV, the mean ε₂ of the transitions between bands has a local peak of 4.6 at 5.1 eV. For light polarised in the direction in which the crystal conducts best, the ε₂ of the transitions between bands is already over 1 at 0.3 eV, the lowest energy that is looked at, so no onset is given. A clear window, in which it stays under 1 just above the plasmon, is looked for only where the plasmon lies under 5 eV.", "At 633 nm, by axis, ε is −16 + 30i at 37° from c, −4.6 + 6.0i along b and 10 + 19i at 18° from a. Depending on the polarisation, the reflectance runs from 48 to 70%, a contrast of 22 points.", "Between 0.5 and 5 eV, a small sphere of it in water absorbs with its most prominent peak at 3.96 eV, where its cross-section for each volume is 63 μm² per μm³ and ε is −4.0 + 3.5i for the polarisation that absorbs most. The sphere's plasmon needs ε₁ near −3.5 and a small ε₂.", "From 2.68 eV to 7.67 eV, ε₁ is negative for one polarisation and positive for another, and that is the widest of several such stretches. But to count as hyperbolic it has to be larger in size than ε₂ in both, and no such range is 0.05 eV wide. Within that stretch it comes nearest at 4.04 eV, where ε is −3.4 + 3.5i nearly perpendicular to the ab plane and 1.5 + 1.6i along b."]}, "run_times": {"this_property": ["r²SCAN single point with independent-particle optics (10 atoms, 432 k-points, 216-point k-mesh for the optics, 103 bands, k·p interpolation between the k-points): 86 s on 4 vCPUs (AMD EPYC)."]}}